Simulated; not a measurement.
{"material": "amorphous Ge₃₁Sb₁₆As₁₁Se₄₂", "nominal_atomic_percent": {"As": 11.0, "Ge": 31.0, "Sb": 16.0, "Se": 42.0}, "how_its_cells_were_made": "A learned potential (a NEP) cooled 6 melts of about 100 atoms (starting temperature 1200 K) at 0.7 K/ps, under 0.3 GPa, and another, PET-MAD, annealed them. VASP, in r²SCAN+rVV10 without spin, then relaxed each glass's atoms and volume at 0 K. The melts were cooled under a load, which was chosen to bring six trial glasses near their measured densities. So fast a quench leaves more disorder than a real glass has, and the composition may really crystallise or unmix.", "cell": "Number 4 of 6. One cell's values scatter about the glass's.", "atoms_in_the_cell": {"As": 11, "Ge": 32, "Sb": 17, "Se": 43}, "structure": {"method": "A learned potential's quench, last relaxed in r²SCAN+rVV10 by our DFT code.", "cubic_cell_side_angstrom": 14.347, "positions_angstrom": {"As": [[2.75, 8.06, 9.89], [3.44, 8.01, 6.41], [12.96, 12.63, 9.93], [4.51, 6.34, 9.64], [14.31, 9.45, 8.01], [7.82, 6.94, 0.51], [1.45, 7.42, 7.86], [2.12, 13.99, 9.99], [10.23, 3.4, 14.3], [9.15, 8.31, 4.15], [7.14, 6.02, 7.19]], "Ge": [[1.75, 4.17, 4.83], [3.22, 12.33, 11.71], [7.91, 14.15, 8.55], [8.61, 10.33, 7.52], [12.87, 4.32, 10.17], [5.22, 11.96, 0.52], [2.84, 10.87, 2.75], [1.88, 9.72, 13.31], [12.35, 12.69, 1.26], [8.04, 13.78, 6.02], [2.95, 1.9, 10.48], [3.04, 13.25, 14.16], [10.72, 0.23, 12.78], [3.25, 4.5, 1.89], [5.35, 1.44, 10.69], [11.48, 12.46, 11.89], [1.24, 10.95, 6.59], [8.37, 5.45, 2.37], [1.38, 2.87, 7.12], [3.89, 2.5, 13.87], [9.11, 12.1, 9.12], [12.03, 2.16, 1.22], [10.0, 6.97, 13.72], [6.53, 7.59, 8.97], [5.3, 13.02, 3.74], [1.93, 7.75, 4.49], [8.04, 8.91, 1.96], [2.42, 13.71, 7.57], [10.4, 4.99, 7.55], [5.16, 10.56, 11.37], [10.91, 1.8, 5.7], [9.9, 7.04, 11.22]], "Sb": [[14.28, 2.18, 4.18], [13.93, 0.73, 10.5], [0.42, 1.46, 1.42], [5.39, 9.64, 2.05], [4.44, 5.54, 7.08], [10.25, 8.31, 7.87], [6.7, 7.59, 5.08], [11.59, 11.9, 5.65], [9.43, 10.85, 11.4], [1.4, 6.31, 11.54], [0.06, 6.67, 1.77], [9.58, 10.67, 0.7], [8.76, 11.38, 5.11], [13.41, 1.47, 7.61], [11.44, 9.07, 10.38], [9.03, 1.81, 9.91], [12.35, 9.11, 6.08]], "Se": [[7.56, 7.52, 11.13], [5.82, 0.1, 5.52], [2.95, 13.2, 3.47], [11.86, 3.11, 3.55], [1.45, 11.34, 0.7], [10.2, 6.25, 3.67], [2.49, 7.6, 2.18], [9.12, 3.08, 6.79], [6.81, 3.17, 10.02], [0.86, 4.47, 0.79], [13.16, 11.93, 13.49], [3.18, 1.36, 6.53], [0.28, 13.14, 6.54], [8.72, 3.19, 1.89], [6.33, 9.78, 8.04], [13.62, 6.64, 10.12], [3.44, 11.58, 7.18], [0.93, 10.03, 4.32], [1.24, 10.89, 11.35], [4.1, 9.01, 13.18], [1.89, 2.19, 12.59], [0.14, 6.13, 4.7], [5.41, 0.85, 13.02], [12.05, 2.03, 12.2], [2.12, 3.79, 9.28], [4.56, 4.72, 14.05], [6.72, 11.53, 13.06], [5.65, 10.75, 4.43], [3.43, 1.93, 1.76], [10.62, 0.05, 0.93], [9.4, 0.48, 4.36], [13.9, 13.6, 2.71], [11.23, 8.98, 13.97], [6.36, 5.45, 3.65], [11.58, 5.38, 0.16], [0.29, 7.94, 13.4], [11.43, 10.96, 2.6], [12.79, 4.08, 7.63], [10.3, 4.88, 10.24], [8.49, 0.59, 12.19], [11.19, 13.07, 8.21], [6.6, 13.46, 1.82], [5.7, 13.78, 9.43]]}}, "density": {"method": "The volume that VASP's r²SCAN+rVV10 gave after the learned potential's quench.", "known_error": "It was about 4% under the measured density in 32 chalcogenide glasses and films.", "g_per_cm3": 4.84}, "thermal_conductivity": {"method": "Calculated by the harmonic theory of Allen and Feldman, in r²SCAN+rVV10 without spin, by our plane-wave PAW DFT code. That relaxed the cell's atoms again at its volume, to 0.003 eV/Å, and found its force constants by perturbation theory, at 300 eV and Γ. They were interpolated to 4×4×4 wavevectors, with the long-ranged forces of the Born charges. A mode's diffusivity sums its couplings to the others by the heat flux, and we gave that sum's delta function a Gaussian's standard deviation of 0.39 meV, which is four spacings of the lower half of the modes. The modes have Bose–Einstein statistics, and the structure is frozen at every temperature. Anharmonicity, the long free paths of sound waves, any electrons' heat and a film's interfaces are left out.", "known_error": "It usually reads low, and it failed its check on changes. For about 35 chalcogenide glasses and films at room temperature, it gave a median of about 0.75 of the measured value, and 0.6 to 1.15 for eight in ten. Most bulk selenides read about 0.7, as did Ge₂Sb₂Te₅, the best-measured film, while one laboratory's films and two Te-rich glasses mostly read high. It followed the changes among bulk Ge–Ga–Se glasses, but among like tellurides it did worse than assuming none. Other temperatures are unchecked, and many such glasses soften or crystallise below 600 K.", "at_300_k_w_per_m_k": 0.152, "along_x_y_and_z_at_300_k_w_per_m_k": [0.144, 0.148, 0.164], "by_temperature_w_per_m_k": {"100 K": 0.137, "150 K": 0.146, "200 K": 0.149, "250 K": 0.151, "300 K": 0.152, "400 K": 0.153, "500 K": 0.154, "600 K": 0.154}}, "dielectric_response": {"method": "Perturbation theory in r²SCAN+rVV10 by our DFT code, on one shifted k-point, with the ions' part from the harmonic modes at Γ. One soft mode can dominate that part in a cell.", "known_error": "These weren't checked against measurements, and defect levels in a quenched cell's gap can inflate them. In 99 chalcogenide cells the electronic constant was a median 6% above that of a method in VASP, and the static one 9%. In this cell, the program warned that the k-points may be too few for this response.", "electronic_dielectric_constant": 11.6, "static_dielectric_constant": 19.5, "mean_born_charges_e": {"As": -0.12, "Ge": 1.84, "Sb": 1.38, "Se": -1.89}}, "run_times": ["r²SCAN+rVV10 relaxation, perturbation theory with a field and Allen–Feldman sums in our DFT code (103 atoms): 1,269 s on 16 vCPUs (AMD EPYC)."]}